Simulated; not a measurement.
{"formula": "Tm", "space_group": "P6_3/mmc", "property": "relaxed structure and ground state", "method": {"name": "r²SCANh", "program": "our DFT code", "in_general": "The crystal is relaxed with density functional theory in our DFT code, a plane-wave PAW code, using r²SCANh, a hybrid of r²SCAN with a tenth of exact exchange, with spin. DFT starts from a learned potential's guess (PET-MAD or PET-OMat) where that lies near the starting structure, and from the starting structure too where the guess goes far. A few collinear magnetic orders are tried wherever a moment survives, and the relaxation keeps the starting symmetry unless such an order lowers it. All this is at 0 K, for perfectly ordered crystals, without zero-point energy, spin–orbit coupling, a Hubbard U or long-range dispersion forces. Here r²SCAN relaxes each crystal first and searches its magnetic orders. r²SCANh then relaxes it again on a coarser k-mesh, and its energy is corrected to the usual mesh by the change that r²SCAN shows between the two. That leaves an error of about 2 meV per atom in an insulator, and up to 20 in a metal. Where both functionals give a crystal no moments and a gap of over 0.15 eV, and r²SCAN shows that the coarser mesh displaces its structure, that is corrected in the same way.", "caveats": ["In a magnetic alloy or element, r²SCANh has several states of the d orbitals, and one of lower symmetry may lie below this one. In our tests in HSE06 one did in four of eight such metals, by 0.04 to 0.21 eV per atom. Opposed spins can themselves lower the symmetry and reach such a state, so the difference between the two orders may be off by as much.", "Holding 4f in the core can leave false steps in formation energy against La and Lu, which keep it in the valence. We haven't measured them in r²SCANh. A frozen 4f shell overstates the lanthanides' contraction. In our r²SCAN tests against measured cells, insulators' volumes were typically 2% too large with Pr or Nd and 1 to 2% too small with Dy to Tm, against 0.5% too large with Y, La or Lu.", "Our PAW files hold the 4f electrons of Tm in the core, as those of a trivalent ion, so its 4f moments and levels are left out unless a method treats that shell by name."]}, "notes": ["Tm is calculated as trivalent, with its 4f electrons held in the core, so their moment and levels are left out. Its PAW file is pslibrary's, regenerated by Quantum ESPRESSO 7.5's atomic code with an added f projector that was set by agreement with VASP.", "Holding 4f in the core can leave false steps in formation energy against La and Lu, which keep it in the valence. We haven't measured them in r²SCANh. A frozen 4f shell overstates the lanthanides' contraction. In our r²SCAN tests against measured cells, insulators' volumes were typically 2% too large with Pr or Nd and 1 to 2% too small with Dy to Tm, against 0.5% too large with Y, La or Lu.", "In a magnetic alloy or element, r²SCANh has several states of the d orbitals, and one of lower symmetry may lie below this one. In our tests in HSE06 one did in four of eight such metals, by 0.04 to 0.21 eV per atom. Opposed spins can themselves lower the symmetry and reach such a state, so the difference between the two orders may be off by as much.", "r²SCANh began from r²SCAN's result, and ran on a coarser k-mesh. Its energy is corrected to the usual mesh by the change that r²SCAN shows between the two, which in a metal leaves it uncertain by 5 to 20 meV per atom."], "values": {"volume_Å3_per_atom": 30.78, "density_g_per_cm3": 9.11, "formation_energy_eV_per_atom": 0.0, "band_gap_eV": 0.0, "magnetic_order_without_4f_moments": "ferromagnetic", "net_spin_moment_without_4f_moments_μB_per_formula_unit": 0.68, "largest_atomic_spin_moment_without_4f_moments_μB": 0.39}, "structure": {"cell": {"a": 3.533, "c": 5.696}, "sites": [["Tm", "2c", "1/3", "2/3", 0.25]], "relaxed_in": "r²SCANh", "starting_structure": "a measured one from the Crystallography Open Database", "before_relaxation": {"space_group": "P6_3/mmc", "cell": {"a": 3.543, "c": 5.571}, "sites": [["Tm", "2c", "1/3", "2/3", 0.25]]}}, "measured": ["Measured at an unlisted temperature: a = 3.543 Å and c = 5.571 Å (Harris and Raynor, Journal of the Less-Common Metals 17, 336, 1969; COD 1540058). The relaxed volume is 1.7% larger."], "notes_on_the_results": {"notes": ["Relaxed Tm: space group P6_3/mmc, 2 atoms in the primitive cell, 30.78 Å³ per atom, 9.11 g/cm³", "Neighbours: Tm has 12 Tm (6 at 3.50 and 6 at 3.53 Å) [anticuboctahedron].", "Formation energy: 0.000 eV per atom, from hcp Tm (space group P6_3/mmc, with weak ferromagnetic 5d moments in r²SCANh).", "Magnetism: ferromagnetic, with a net moment of 0.68 μB per formula unit (μ₀M = 0.257 T). The moments within atomic spheres, whose radii are about 0.4 of each atom's shortest bond and so grow with it, are Tm 0.39 μB. Tm's 4f moment is left out, since its 4f electrons are held in the core. r²SCAN searched the magnetic orders from seven collinear starts, and its best with opposed spins was then relaxed in r²SCANh too. In r²SCANh that lies 16.9 meV per Tm above parallel spins, give or take 20 on these k-meshes, which is too little to rank them. In r²SCAN itself, the best order with opposed spins lies 8.6 meV per Tm above parallel spins.", "r²SCAN had relaxed the crystal to 30.49 Å³ per atom.", "Band gap (r²SCANh): none, so it is a metal."]}, "run_times": {"this_calculation": ["Our DFT code, r²SCAN single point, 16 runs: from 2 s (2 atoms, 1,152 k-points, light settings) to 2.2 min (4 atoms, 576 k-points, spin-polarised, light settings) on 4 vCPUs, summing to 10 min.", "Our DFT code, r²SCAN single point (4 atoms, 1,800 k-points, spin-polarised): 23 s on 16 vCPUs (Intel Xeon).", "Our DFT code, r²SCAN relaxation, 4 runs (2 atoms): from 13 s (4,332 k-points, 3 steps) to 34 s (1,764 k-points, 6 steps) on 4 vCPUs, summing to 92 s.", "Our DFT code, r²SCAN relaxation, 5 runs (spin-polarised): from 9 s (2 atoms, 4,332 k-points, 2 steps) to 40 s (4 atoms, 2,166 k-points, 6 steps) on 16 vCPUs (AMD EPYC), summing to 95 s.", "Our DFT code, r²SCANh single point, 2 runs (spin-polarised): 4.9 min (2 atoms, 968 k-points) and 5.3 min (4 atoms, 484 k-points) on 16 vCPUs (Intel Xeon).", "Our DFT code, r²SCANh relaxation, 2 runs (spin-polarised, 4 steps): 16 min (2 atoms, 968 k-points) and 16 min (4 atoms, 484 k-points) on 16 vCPUs (Intel Xeon).", "Together these used 12 vCPU-hours."]}}